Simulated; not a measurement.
{"formula": "In6Ga2Sn", "space_group": "C2/m", "property": "orbital make-up of the electronic states", "method": {"name": "r²SCAN, with Löwdin's projections of the states", "program": "our DFT code", "known_error": "In our tests on 61 crystals, our DFT code and VASP agreed within 0.05 eV on a centre and 1 point on a share nine times in ten, but another choice of orbitals often changes a share by 10 to 60% of itself, and typically moves a centre by 0.1 eV, or by 0.3 for an early metal's d and 0.7 for a metal's p."}, "notes": ["Our DFT code projects the states on free atoms' orbitals, made orthogonal by Löwdin's method, and our own script averages over energy, so counts and shares are approximate.", "A shell's centre is the mean energy of the middle 80% of its filled states, over all its element's atoms, and its marks are the means around their 10% and 90% points. Its count includes its share of the bonds, so a formally empty shell has one too.", "Energies are from the Fermi level, and states are counted down to −17 eV. A shell may have gaps between its marks, so its centre is a mean and needn't be a level. Weight in a distant band can pull a mark far out, and the centre too.", "Densities of states are of both spins, and are converged to about 5%, except beside narrow peaks and in dips. Those at the Fermi level are averaged over about 0.1 eV, so beside a steep edge they take in its tail.", "The rest of the states lies in shells that aren't named, such as most elements' outer s, or in no orbital, as between the atoms.", "These states are calculated without spin–orbit coupling, which would split In 5p and Sn 5p.", "The remaining notes are on the crystal's structure and ground state.", "r²SCAN puts grey tin, the reference for Sn, about 0.1 eV per atom too far below white tin, the metal (against the real difference in Mehl et al., arXiv:2010.07168). So a metal's formation energy can be about 0.1 eV too high for each Sn atom, as our fit to measured intermetallics also finds, with a wide scatter. That changes its energy above the hull only where elemental Sn is a competing phase."], "caution": "The crystal's structure or ground state is in some doubt; see the notes after the results.", "structure": {"cell": {"a": 14.012, "b": 3.422, "c": 10.704, "beta": 117.84}, "sites": [["In", "4i", 0.0275, 0, 0.7132], ["In", "4i", 0.2552, 0, 0.1237], ["In", "4i", 0.3423, 0, 0.4601], ["Ga", "4i", 0.3525, 0, 0.747], ["Sn", "2a", 0, 0, 0]], "relaxed_in": "r²SCAN", "starting_structure": "a calculated one from the Alexandria database"}, "values": {"filled_shells": {"In 5s": {"electrons_per_atom": 1.3, "centre_eV": -4.58, "lower_mark_eV": -8.5, "upper_mark_eV": -1.0}, "In 5p": {"electrons_per_atom": 1.7, "centre_eV": -3.68, "lower_mark_eV": -8.3, "upper_mark_eV": -0.6}, "Ga 4s": {"electrons_per_atom": 1.3, "centre_eV": -5.29, "lower_mark_eV": -9.4, "upper_mark_eV": -1.2}, "Ga 4p": {"electrons_per_atom": 1.8, "centre_eV": -3.9, "lower_mark_eV": -8.4, "upper_mark_eV": -0.6}, "Sn 5s": {"electrons_per_atom": 1.5, "centre_eV": -6.52, "lower_mark_eV": -9.9, "upper_mark_eV": -2.0}, "Sn 5p": {"electrons_per_atom": 2.3, "centre_eV": -3.05, "lower_mark_eV": -7.8, "upper_mark_eV": -0.5}}, "states_at_the_fermi_level_per_eV_per_atom": 0.46, "mean_states_per_eV_per_atom_in_ranges_from_the_fermi_level": {"−1.5 to 0 eV": 0.44, "−0.3 to 0 eV": 0.45, "0 to 0.3 eV": 0.45, "0 to 1.5 eV": 0.46}, "shares_at_the_fermi_level_percent": {"In 5p": 45, "In 5s": 19, "Ga 4p": 15, "Sn 5p": 11, "Ga 4s": 6, "Sn 5s": 2, "the rest": 3}, "states_at_the_fermi_level_per_eV_per_atom_of_its_element": {"In 5s": 0.13, "In 5p": 0.31, "Ga 4s": 0.11, "Ga 4p": 0.31, "Sn 5s": 0.082, "Sn 5p": 0.47}}, "ground_state": {"method": "r²SCAN", "program": "our DFT code", "energy_above_hull_meV_per_atom": 92, "magnetic_order": "none"}, "notes_on_the_results": {"notes": ["Within 1.5 eV of the Fermi level the density of states, per eV and atom and averaged over about 0.1 eV, is highest (0.48) at +0.85 eV. Within 1.5 eV of the Fermi level it is lowest (0.41) at −0.40 eV.", "The remaining notes are on the crystal's structure and ground state.", "Started from a learned potential's guess instead, DFT relaxes the crystal into another form, with space group C2/m and 25.09 Å³ per atom, which is 9 meV per atom lower, and which the energy above the hull doesn't count."]}, "run_times": {"this_property": ["Our DFT code, r²SCAN single point with density of states (9 atoms, 11×11×11 k-mesh, 20×20×20 k-mesh for the density of states): 3.9 min on 16 vCPUs (AMD EPYC)."]}}